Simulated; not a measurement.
{"formula": "Cs4NaCd3F12", "space_group": "Im-3m", "property": "electric field gradients and quadrupole couplings", "method": {"name": "r²SCAN", "program": "dft", "known_error": "In our tests on 74 crystals, none a known magnet or with a U, 83 quadrupole couplings lay typically 10% from the measured ones, but small ones can be far off, and in four salts with nearly degenerate d orbitals Fe's Mössbauer splittings were mostly 1.6 to 3 times too large."}, "notes": ["The gradients are for atoms at rest. Vzz is the tensor's principal value of largest size. A coupling is the size of eQVzz/h, for the isotope's tabulated quadrupole moment Q (Stone, IAEA, INDC(NDS)-0833, 2021). A site's number counts its element's sites in the structure's order.", "The gradients are those of the magnetic state, whose order, uneven filling of the orbitals or slight distortion can give a site a gradient or an asymmetry that the structure's symmetry forbids. Where it makes a site's atoms differ, the largest is given. An NQR line leaves out the hyperfine field of that order, which would split it.", "The remaining notes are on the crystal's structure and ground state.", "Without a U, r²SCAN can turn an insulating oxide or halide with moments into a metal.", "r²SCAN can give a metal moments that are too large, or that the real one lacks, and can choose the wrong order."], "caution": "Some of these results are doubtful; see the notes after them.", "structure": {"cell": {"a": 8.935}, "sites": [["Cs", "8c", 0.25, 0.25, 0.25], ["Na", "2a", 0, 0, 0], ["Cd", "6b", 0, 0.5, 0.5], ["F", "12d", 0.25, 0, 0.5], ["F", "12e", 0.2609, 0, 0]], "relaxed_in": "r²SCAN", "starting_structure": "a calculated one from the Alexandria database"}, "values": {"sites": {"Cs": {"Vzz_1e21_V_per_m2": -1.54, "asymmetry": 0.0, "Vzz_axis": "along ⟨111⟩", "isotope": "133Cs", "quadrupole_coupling_size_MHz": 0.127, "highest_NQR_line_MHz": 0.027}, "Na": {"Vzz_1e21_V_per_m2": 0.0}, "Cd": {"Vzz_1e21_V_per_m2": -4.89, "asymmetry": 0.0}, "F1": {"Vzz_1e21_V_per_m2": 11.3, "asymmetry": 0.0}, "F2": {"Vzz_1e21_V_per_m2": 10.5, "asymmetry": 0.0}}}, "ground_state": {"method": "r²SCAN", "program": "dft", "energy_above_hull_meV_per_atom": 0, "magnetic_order": "ferromagnetic", "kind_of_order_is_decided_in_this_method": false}, "notes_on_the_results": {"notes": ["Among the atoms of Cs, Vzz lies along 4 different directions.", "At Cd, F1 and F2, a coarser mesh of k-points may change the gradient by up to a quarter, or by 0.04 × 10²¹ V/m² where it is small.", "The remaining notes are on the crystal's structure and ground state.", "The ground state's Fermi level lies about 0.1 eV below a gap of about 5.0 eV, with 1 hole between them for every 20 atoms. A functional without exact exchange, or a high symmetry, can spread out a carrier that the real crystal traps."]}, "run_times": {"this_property": ["r²SCAN single point with electric field gradients, 2 runs (20 atoms, spin-polarised): 36 s (7×7×7 k-mesh) and 47 s (500 k-points) on 16 vCPUs (Intel Xeon)."]}}